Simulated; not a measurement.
{"formula": "CdSO4", "space_group": "Pmn2_1", "property": "relaxed structure and ground state", "method": {"name": "MS2", "program": "VASP 6.6.1", "in_general": "The crystal is relaxed with density functional theory in VASP, a plane-wave PAW code, using MS2, a meta-GGA functional, with spin. DFT starts from a learned potential's guess (PET-MAD or PET-OMat) where that lies near the starting structure, and from the starting structure too where the guess goes far. A few collinear magnetic orders are tried wherever a moment survives, and the relaxation keeps the starting symmetry unless such an order lowers it. All this is at 0 K, for perfectly ordered crystals, without zero-point energy, spin–orbit coupling, a Hubbard U or long-range dispersion forces. VASP gives the energies, forces and stresses, and our own optimiser moves the atoms and the cell, with the stress corrected for the finite cutoff. In our tests, runs on one structure settled in states up to 0.17 eV per atom apart, and volumes were up to 8% too small.", "caveats": ["This is the usual orthorhombic CdSO₄. We have no sound structure of the trigonal form that has also been reported."]}, "values": {"volume_Å3_per_atom": 12.27, "density_g_per_cm3": 4.7, "formation_energy_eV_per_atom": -1.379, "band_gap_eV": 3.68, "least_direct_gap_eV": 3.93, "magnetic_order": "none"}, "structure": {"cell": {"a": 6.556, "b": 4.724, "c": 4.754}, "sites": [["Cd", "2a", 0, 0.1388, 0], ["S", "2a", 0, 0.6688, 0.4734], ["O", "2a", 0, 0.3629, 0.4146], ["O", "2a", 0, 0.7035, 0.782], ["O", "4b", 0.1798, 0.8094, 0.3423]], "relaxed_in": "MS2", "starting_structure": "a measured one from the Crystallography Open Database", "before_relaxation": {"space_group": "Pmn2_1", "cell": {"a": 6.558, "b": 4.698, "c": 4.719}, "sites": [["Cd", "2a", 0, 0.1416, 0], ["S", "2a", 0, 0.6657, 0.4806], ["O", "2a", 0, 0.36, 0.4203], ["O", "2a", 0, 0.7009, 0.7921], ["O", "4b", 0.1798, 0.8052, 0.3513]]}}, "measured": ["Measured at an unlisted temperature: a = 6.558 Å, b = 4.698 Å and c = 4.719 Å (Zeitschrift für Kristallographie 153, 121, 1980; COD 8103529). The relaxed volume is 1.3% larger. In the measured cell, the relaxed fractional coordinates put every atom within 0.04 Å of its measured place."], "notes_on_the_results": {"notes": ["Relaxed CdSO₄: space group Pmn2_1, 12 atoms in the primitive cell, 12.27 Å³ per atom, 4.70 g/cm³", "Neighbours: Cd has 8 O (6 at 2.24 to 2.54 and 2 at 2.86 to 2.98 Å). S has 4 O (1 at 1.47, 1 at 1.48 and 2 at 1.49 Å). O1 has 1 S at 1.47 Å and 2 Cd at 2.24 and 2.98 Å. O2 has 1 S at 1.48 Å and 2 Cd at 2.30 and 2.86 Å. O3 has 1 S at 1.49 Å and 2 Cd at 2.24 and 2.54 Å. The shortest Cd–S distance is 3.16 Å.", "Formation energy: −1.379 eV per atom, from hcp Cd (space group P6_3/mmc), orthorhombic S₈ (space group Fddd) and O₂ molecules.", "Magnetism: no moments survive from a start with parallel spins.", "Band gap (MS2): 3.68 eV, indirect, from the zone-boundary point k = (0, 0.5, 0) to Γ. The least direct gap is 3.93 eV, at Γ. Here k is in the reciprocal axes of the conventional cell."]}, "run_times": {"this_calculation": ["VASP, MS2 single point, 2 runs (12 atoms): 2.0 min (36 k-points, spin-polarised, light settings) and 4.1 min (150 k-points) on 4 vCPUs (AMD EPYC).", "The learned potential PET-OMat, finite-difference Hessian to precondition DFT's relaxation (12 atoms): 10 s on 4 vCPUs (Intel Xeon).", "VASP, MS2 relaxation (12 atoms, 36 k-points, 4 steps): 6.8 min on 4 vCPUs (AMD EPYC).", "VASP, MS2 single point with band energies (12 atoms, 72 k-points, bands at 136 k-points): 16 min on 4 vCPUs (AMD EPYC).", "Together these used 1.9 vCPU-hours."]}}